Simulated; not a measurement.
{"formula": "ScRh2PtB", "space_group": "P4/mmm", "property": "Bader charges", "method": {"name": "r²SCAN, with Bader's analysis of the density", "program": "our DFT code", "known_error": "In our tests on over 100 crystals, our DFT code's and VASP's mean charges of an element differed by 0.01 e in the median, and by about 0.3 e at most, in perchlorates, where our DFT code's match a calculation with all the electrons."}, "notes": ["A Bader charge is not an oxidation state: in a salt it's usually smaller, and in an alloy it also counts how the atoms share the space.", "Our own script averages the atoms' charges, and gives any maximum of the density on a bond between two like atoms of a non-metal or metalloid to those atoms.", "Electrons between the atoms, as in an electride, count as an atom's unless the density has a maximum there.", "The values leave out spin–orbit coupling."], "values": {"mean_charges_e": {"Sc": 1.73, "Rh": -0.49, "Pt": -0.86, "B": 0.12}, "mean_basin_volumes_Å3": {"Sc": 10.3, "Rh": 17.3, "Pt": 19.7, "B": 5.7}}, "structure": {"cell": {"a": 4.127, "c": 4.123}, "sites": [["Sc", "1a", 0, 0, 0], ["Rh", "2e", 0, 0.5, 0.5], ["Pt", "1c", 0.5, 0.5, 0], ["B", "1d", 0.5, 0.5, 0.5]], "relaxed_in": "r²SCAN", "starting_structure": "a calculated one from the Alexandria database"}, "ground_state": {"method": "r²SCAN", "program": "our DFT code", "energy_above_hull_meV_per_atom": 22, "magnetic_order": "none"}, "run_times": {"this_property": ["Our DFT code, r²SCAN single point with Bader charges (5 atoms, 1,152 k-points): 21 s on 4 vCPUs (AMD EPYC)."]}}